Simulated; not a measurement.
{"material": "amorphous SiO₂/largely crystalline HfO₂ with an oxide layer of Mg", "family": "dipole layers between amorphous silica and largely crystalline hafnia", "design": {"dopant": "Mg", "codopant": null, "share": 50}, "added_cations_1e14_per_cm2": {"Mg": 7.26}, "method": "Learned potentials made this structure. NEP89 quenched the two films, and PET-MAD relaxed them, and then, with every mass set to 25 u, melted the middle of the stack at 5000 K, held it at 3200 K for 4.5 ps, cooled it to 1400 K in 9 ps and then to 100 K, and relaxed it. r²SCAN in our DFT code at 500 eV (PAW, Γ point, dipole correction) then relaxed it for up to 12 steps, towards 0.12 eV/Å. Atoms tagged 0 stayed where the potentials put them, and those tagged 2 moved as one body. A threshold shift is the vacuum step of a blank, which is the same stack with a layer of HfO₂, less this stack's.", "check_against_measurements": {"summary": "This method missed its check against measured shifts twice. At first, against the stack with no layer, only three of La, Al, Y, Mg and Sc had the right sign, where four were asked. The blank was brought in after that, and Ti, Ta, Sr and three lanthanides were tried, the last with Y standing in for them in the melt. Differences between layers were then 0.32 V off (root mean square), where 0.25 was allowed and predicting no change gives 0.44. Against the blank, ten of the 11 shifts were too negative, and two of the three measured as positive weren't reproduced. The most negative shift was about twice the largest reported for it, and for the four new elements with negative measured shifts, differences were no better than predicting none. So the check supports a large change's direction, and not its size. Most measured doses are unknown, and two values are inferred from abstracts. The other elements, and the gap, thickness and energy, are unchecked.", "properties": {"threshold shift": {"bar": "missed, with differences between layers 0.32 V off, where 0.25 was allowed and predicting no change gives 0.44, and two of three measured positive shifts not reproduced", "least_change_taken_as_resolved": "0.75 V"}}}, "limits": "There is no silicon channel, gate metal or fixed charge, and the layer was put at the interface by hand. The potentials have no explicit long-range electrostatics. PET-MAD's energies favour large dipoles more than r²SCAN's do, so it probably exaggerates differences between layers. The slab's free faces can set its gap.", "caution": "Some of these results are doubtful; see the notes after them.", "zero_of_the_shifts": "The blank only adds HfO₂ to HfO₂, which should shift nothing, yet its vacuum step lies 0.26 ± 0.05 V from that of the stack with no layer, for an unknown cause. So the zero of these shifts is unsure by about that much, and those from the blank were mostly more negative than the measured ones.", "cells": 128, "threshold_shift_V": {"mean": -0.404, "standard_error": 0.085}, "added_thickness_angstrom": {"mean": 1.498, "standard_error": 0.024}, "slab_gap_r2SCAN_plus_HSE06_opening_eV": {"mean": 4.882, "standard_error": 0.05}, "energy_per_cation_from_crystalline_oxide_eV": {"mean": 0.069, "standard_error": 0.029}, "single_cells_shifts_V": [0.42, -0.65, -0.78, -1.6, 0.25, 0.85, 0.25, -0.63, -0.24, 0.57, 0.61, -1.43, -2.8, -1.33, -1.43, -0.43, 0.08, -2.12, 0.43, 1.33, -0.76, -0.54, -0.59, 0.19, 0.27, -0.07, -1.05, -1.71, -1.76, -0.09, -1.68, -1.78, -0.65, 0.35, -0.21, -3.43, -1.52, -0.91, -2.14, -1.28, 0.14, -0.76, 1.21, -0.85, 0.13, -0.96, -1.03, 1.05, -0.34, -1.45, 0.55, -1.42, -0.53, -0.89, -0.47, -0.35, 0.13, -0.09, 0.78, 0.46, -0.38, -0.82, -0.86, 0.43, 0.05, -0.61, -0.09, -0.52, -1.41, -0.07, -0.42, 0.85, -1.09, -0.35, -1.22, -0.38, 0.5, -1.07, -1.13, 0.65, -2.4, 1.1, 1.6, -0.97, 1.32, -0.28, -1.13, 0.79, -0.86, -0.38, -0.1, -2.33, 0.61, 1.13, -0.15, -0.79, -1.06, 0.1, 1.22, -0.5, -0.47, -0.6, 0.31, -1.39, 0.36, -0.99, -0.89, -0.25, 0.04, -2.31, 0.21, 0.6, -1.23, -0.44, -1.03, -1.45, 1.06, -1.31, -0.48, 1.61, -0.07, 1.52, 0.16, 0.32, -1.35, -0.18, 0.82, -0.5], "report": "Means over 128 cells, each ± its standard error. Of its oxygens, 57% also bind Si and 59% Hf. Its depths have a standard deviation of 2.0 Å.\nAgainst the blank, Si–O–Si bridges change by −1.5 ± 0.2 a cell, and oxygens on just one Si by +3.1 ± 0.4.\nThickness added to the stack with no layer: +1.50 ± 0.02 Å.\nGap of the whole slab: 4.88 ± 0.05 eV, against 5.09 in the blank. It is r²SCAN's mean of 3.81 eV, plus the 1.07 eV that HSE06 adds in 4 of the cells.\nIn r²SCAN the highest filled state lies 95% on O, with 31% in the two unmelted outer layers. In r²SCAN the lowest empty state lies 48% on O, 41% on Hf, 7% on Si, with 61% in the two unmelted outer layers. A state's shares are as our DFT code divides it among the atoms, and another division would give other shares.\nEnergy to take in a cation from MgO (space group 225, relaxed in r²SCAN in VASP): +0.07 ± 0.03 eV. It includes what the fast quench leaves in the glass.\nr²SCAN's root mean square force on the melted atoms was 0.19 eV/Å before it relaxed them. The largest force left in a cell has a median of 0.09 eV/Å, and is at most 1.08.", "notes_on_the_results": {"known_limit": "The melt's height was fixed by an assumed volume for each oxide, mostly near its crystal's, so the added thickness largely repeats that input, and says little about which volumes suit a glass. Also, the blank's own HfO₂ opens about two Si–O–Si bridges a cell, and leaves about four more oxygens on one Si, so a gain in bridges against the blank needn't mean that a layer makes any. "}, "run_times": ["melt and quench of 2 cells with the learned potential PET-MAD, 64 runs (160 atoms): 1,959 to 4,689 s each on 4 vCPUs (AMD EPYC, Intel Xeon).", "r²SCAN relaxation in our DFT code, 128 runs (160 atoms): 95 to 532 s each on 16 vCPUs (AMD EPYC, Intel Xeon).", "HSE06 single point in our DFT code, 4 runs (160 atoms): 400 to 609 s each on 16 vCPUs (AMD EPYC, Intel Xeon)."]}